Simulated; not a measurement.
{"formula": "Na2Ti3O7", "space_group": "P2_1/m", "property": "the optical frequencies, with the atoms that move in each", "method": {"name": "lattice dynamics at Γ, starting from the crystal as relaxed in HSEsol", "program": "our DFT code", "run_in": "HSEsol", "as_run": ["Our DFT code calculated the vibrations at Γ by perturbation theory in HSEsol, for the relaxed crystal. The force constants come from a coarser k-mesh than usual, and are corrected by the change that r²SCAN shows between the two."], "in_general": "The harmonic frequencies at the zone centre of the primitive cell are calculated in the ground state's own method and magnetic order, for a metal or an insulator. They leave out the longitudinal shift, anharmonicity and the rest of the zone, so they can't show that a crystal is stable. Against 15 or more crystals' measurements, r²SCAN's and HSE06's highest frequency was typically 2 or 3% off, more if soft. Our DFT code gives the force constants, or VASP the forces on displaced atoms, from which our own scripts take them. The scripts impose the crystal's symmetry and the acoustic sum rule, and find the modes."}, "notes": ["Our DFT code calculated the vibrations at Γ by perturbation theory in HSEsol, for the relaxed crystal. The force constants come from a coarser k-mesh than usual, and are corrected by the change that r²SCAN shows between the two."], "structure": {"cell": {"a": 8.501, "b": 3.755, "c": 9.045, "beta": 101.67}, "sites": [["Na", "2e", -0.0019, 0.25, 0.1584], ["Na", "2e", 0.1796, 0.25, 0.5856], ["Ti", "2e", 0.5309, 0.25, 0.2802], ["Ti", "2e", 0.6459, 0.25, 0.9845], ["Ti", "2e", 0.7484, 0.25, 0.6765], ["O", "2e", 0.305, 0.25, 0.3173], ["O", "2e", 0.4159, 0.25, 0.044], ["O", "2e", 0.5158, 0.25, 0.7539], ["O", "2e", 0.6492, 0.25, 0.4623], ["O", "2e", 0.7173, 0.25, 0.187], ["O", "2e", 0.8234, 0.25, 0.9081], ["O", "2e", 0.9424, 0.25, 0.6532]], "relaxed_in": "HSEsol", "starting_structure": "a measured one from the Crystallography Open Database"}, "values": {"lowest_optical_vibration_at_Γ_in_cm⁻¹": 70, "highest_vibration_at_Γ_without_the_longitudinal_shift_in_cm⁻¹": 947}, "notes_on_the_results": {"notes": ["Optical vibrations at Γ in cm⁻¹, each with the element that has the largest share of its kinetic energy: 70 (87% Na), 72 (92% Na), 103 (44% Na), 115 (80% Na), 116 (91% Na), 116 (53% Ti), 119 (81% Na), 119 (62% Na), 140 (68% Na), 153 (63% Na), 153 (42% O), 157 (55% O), 158 (54% O), 175 (38% Ti), 181 (71% Ti), 196 (64% Na), 202 (60% Na), 203 (62% Ti), 203 (57% Ti), 219 (61% Na), 221 (80% O), 224 (83% O), 234 (49% Na), 237 (38% Ti), 242 (58% O), 261 (39% O), 262 (58% O), 263 (72% O), 267 (67% O), 284 (65% O), 289 (85% O), 291 (47% O), 291 (51% Ti), 294 (55% O), 296 (71% O), 308 (68% O), 308 (63% O), 321 (56% O), 327 (73% O), 327 (58% O), 343 (74% O), 355 (51% Ti), 360 (88% O), 397 (83% O), 398 (80% O), 409 (95% O), 421 (73% O), 457 (86% O), 461 (90% O), 479 (95% O), 493 (88% O), 499 (91% O), 501 (85% O), 515 (85% O), 535 (93% O), 568 (76% O), 586 (75% O), 596 (96% O), 597 (71% O), 640 (98% O), 665 (99% O), 688 (66% O), 709 (68% O), 745 (90% O), 771 (89% O), 845 (78% O), 876 (80% O), 921 (76% O), 947 (82% O). In a polar crystal these are the transverse frequencies.", "Each element's frequency in cm⁻¹, if one of its atoms moved in every primitive cell, all in step, with the other atoms held, as a root mean square over sites and directions: Na 169, Ti 370 and O 483. That leaves out the forces between an atom and its own copies, the nearest 3.8 Å away, so an atom that moved alone could be far faster. The root mean square of all the frequencies at Γ, with the three acoustic ones as zero, is 418 cm⁻¹."]}, "run_times": {"this_calculation": ["Our DFT code, HSEsol DFPT Γ-point phonons with their ground state (24 atoms, 18 k-points): 50 min on 16 vCPUs (AMD EPYC).", "Our DFT code, r²SCAN DFPT Γ-point phonons with their ground state, 2 runs (24 atoms): 3.4 min (18 k-points) and 9.0 min (36 k-points) on 16 vCPUs (AMD EPYC).", "Together these used 17 vCPU-hours."]}}